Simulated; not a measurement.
{"formula": "Sc3PdAuIn3", "space_group": "P-6", "property": "orbital make-up of the electronic states", "method": {"name": "r²SCAN, with Löwdin's projections of the states", "program": "our DFT code", "known_error": "In our tests on 61 crystals, our DFT code and VASP agreed within 0.05 eV on a centre and 1 point on a share nine times in ten, but another choice of orbitals often changes a share by 10 to 60% of itself, and typically moves a centre by 0.1 eV, or by 0.3 for an early metal's d and 0.7 for a metal's p."}, "notes": ["Our DFT code projects the states on free atoms' orbitals, made orthogonal by Löwdin's method, and our own script averages over energy, so counts and shares are approximate.", "A shell's centre is the mean energy of the middle 80% of its filled states, over all its element's atoms, and its marks are the means around their 10% and 90% points. Its count includes its share of the bonds, so a formally empty shell has one too.", "Energies are from the Fermi level, and states are counted down to −12 eV, or −17 for Sc 3d, In 5s and In 5p. A shell may have gaps between its marks, so its centre is a mean and needn't be a level. Weight in a distant band can pull a mark far out, and the centre too.", "Densities of states are of both spins, and are converged to about 5%, except beside narrow peaks and in dips. Those at the Fermi level are averaged over about 0.1 eV, so beside a steep edge they take in its tail.", "The rest of the states lies in shells that aren't named, such as most elements' outer s, or in no orbital, as between the atoms. Most metals' empty p shells aren't projected on, so their neighbours' counts and shares take in part of that weight.", "The d shell of Sc is wide enough to take in part of the neighbours' states, so its weight in the filled states and at the Fermi level can be too high.", "These states are calculated without spin–orbit coupling, which would split Au 5d and In 5p."], "structure": {"cell": {"a": 7.497, "c": 3.399}, "sites": [["Sc", "3j", 0.0781, 0.3253, 0], ["Pd", "1b", 0, 0, 0.5], ["Au", "1d", "1/3", "2/3", 0.5], ["In", "3k", 0.43, 0.3309, 0.5]], "relaxed_in": "r²SCAN", "starting_structure": "a calculated one from the Open Quantum Materials Database"}, "values": {"filled_shells": {"Sc 3d": {"electrons_per_atom": 1.8, "centre_eV": -2.07, "lower_mark_eV": -5.5, "upper_mark_eV": -0.2}, "Pd 4d": {"electrons_per_atom": 9.2, "centre_eV": -3.75, "lower_mark_eV": -4.5, "upper_mark_eV": -2.7}, "Au 5d": {"electrons_per_atom": 9.5, "centre_eV": -5.44, "lower_mark_eV": -6.1, "upper_mark_eV": -4.4}, "In 5s": {"electrons_per_atom": 1.2, "centre_eV": -5.82, "lower_mark_eV": -8.3, "upper_mark_eV": -2.2}, "In 5p": {"electrons_per_atom": 2.4, "centre_eV": -2.72, "lower_mark_eV": -6.5, "upper_mark_eV": -0.5}}, "states_at_the_fermi_level_per_eV_per_atom": 0.56, "mean_states_per_eV_per_atom_in_ranges_from_the_fermi_level": {"−1.5 to 0 eV": 0.55, "−0.3 to 0 eV": 0.6, "0 to 0.3 eV": 0.49, "0 to 1.5 eV": 0.62}, "shares_at_the_fermi_level_percent": {"Sc 3d": 55, "In 5p": 24, "In 5s": 3, "Pd 4d": 2, "Au 5d": 2, "the rest": 14}, "states_at_the_fermi_level_per_eV_per_atom_of_its_element": {"Sc 3d": 0.82, "Pd 4d": 0.11, "Au 5d": 0.074, "In 5s": 0.048, "In 5p": 0.36}}, "ground_state": {"method": "r²SCAN", "program": "our DFT code", "energy_above_hull_meV_per_atom": 9, "magnetic_order": "none"}, "notes_on_the_results": {"notes": ["Within 1.5 eV of the Fermi level the density of states, per eV and atom and averaged over about 0.1 eV, is highest (0.85) at +0.95 eV. Within 1.5 eV of the Fermi level it is lowest (0.43) at −0.90 eV."]}, "run_times": {"this_property": ["Our DFT code, r²SCAN single point with density of states (8 atoms, 396 k-points, 1,900-point k-mesh for the density of states): 28 s on 16 vCPUs (AMD EPYC)."]}}